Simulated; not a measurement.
{"material": "amorphous Zr₀.₆Ge₀.₄O₂ on 3C-SiC", "family": "amorphous insulators on silicon, germanium and other cubic channels", "design": {"channel": "3C-SiC", "host": "Zr", "guest": "Ge", "share": 0.4, "nitrogen": 0}, "what": "one periodic stack of amorphous Zr₀.₆Ge₀.₄O₂ and 3C-SiC(001), with two interfaces", "formula": "Zr17C60Ge11O76Si70", "method": "A stack is periodic, with two abrupt interfaces on 3C-SiC(001), and has no native oxide, interlayer, hydrogen or fixed charge. Both of the channel's faces end in Si. The insulator has just enough extra anions to take the electrons of the faces' cut bonds. The insulator was melted and quenched between the faces by the learned potential PET-MAD, with every mass set to 25 u, under restraints that keep the channel whole, its back bonds free of anions, the anions apart and the film unpolarised. Then r²SCAN relaxed it for up to about eight steps at one k-point, with the channel's inner planes held, and lined up the two sides by the potentials at their atoms. The insulator's edges are medians over 6 cells of the glass alone, which PET-MAD quenched and r²SCAN relaxed. They are from PBE0 with 1/ε∞ of exact exchange, in one snapshot of PET-MAD's zero-point and 300 K vibrations. The channel's edges are HSE06's at r²SCAN's lattice, with the valence edge raised as spin–orbit coupling raises r²SCAN's. The code is our DFT code, but for the channel's lattice and spin–orbit shift and the glass's ε∞, which are VASP's.", "check_against_measurements": {"summary": "This method failed its check, against internal photoemission from one group on 12 channels and photoemission from seven groups on silicon. Between channels, a change in the insulator's conduction edge over the channel's valence edge was 0.68 eV off (root mean square), where 0.5 was allowed and predicting no change gives 0.70. A change of insulator was 0.69 eV off for electrons, against 0.64, and 0.87 for holes, against 0.92. Without silica, both were about twice as far off as predicting no change. Against internal photoemission, the conduction edges of insulators other than silica lay 0.5 eV too low on silicon, on average, and 0.5 eV too high on germanium. Barriers for holes were 0.7 eV too high on average, and Al₂O₃'s and HfO₂'s on silicon 0.9 to 2.3 eV too high. Nine of the alloy channels weren't compared, SiGe among them. The channel's gap, which the barrier for electrons subtracts, is unchecked, as are the density, the permittivity and the bonds.", "properties": {}}, "caveats": ["The potential feels no long-range field, and it sets where the ions near the interface end up, and so the interface's dipole. Melting eight pairs again in r²SCAN moved their mean barriers by up to 0.7 eV, and the standard errors leave that out.", "A stack has a gap if r²SCAN gives it over 0.3 eV at its one k-point. The others are averaged in, and the mean is unsound if they are the majority.", "By our own rule, a cell is partly crystallised if its cations' strongest Bragg peak is over half a perfect crystal's. Glassy ones have 0.15 to 0.4 of it, and some lie between.", "The hybrid's gaps of these glasses can miss those of real films by about 2 eV either way. Silica's is 9.9 eV against a measured 8.9 (Afanas'ev and Stesmans, 2000)."], "this_stack": {"electron_barrier_ev": 1.409, "hole_barrier_ev": 2.492, "r2scan_gap_at_one_k_point_ev": 2.583}, "mean_of_all_stacks": {"electron_barrier_ev": 1.628, "hole_barrier_ev": 2.273, "percent_with_a_gap": 100.0}, "partly_crystallised": false, "strongest_bragg_peak_of_the_cations": 0.238, "mean_atom_of_the_channel_faces": {"bonds_to_insulator_anions": 2.0, "bonds_to_insulator_cations": 0.0, "bonds_along_the_face": 0.0, "share_with_under_four_bonds": 0.0}, "largest_force_left_ev_angstrom": 0.196, "quench_ps": 13.8, "structure_from_learned_potential": {"lattice_angstrom": [[8.708, 4.354, 0.0], [-4.354, 8.708, 0.0], [0.0, 0.0, 31.204]], "sites_fractional": [["Si", 0.9823, 0.9946, 0.4158], ["Si", 0.26, 0.1003, 0.4184], ["Si", 0.2068, 0.4012, 0.4171], ["Si", 0.5025, 0.5016, 0.418], ["Si", 0.3954, 0.8006, 0.4186], ["Si", 0.6937, 0.8981, 0.4173], ["Si", 0.6361, 0.2019, 0.4228], ["Si", 0.918, 0.3059, 0.4156], ["Si", 0.8009, 0.6002, 0.4174], ["Si", 0.098, 0.6993, 0.4174], ["C", 0.2442, 0.2505, 0.3815], ["C", 0.3443, 0.9552, 0.3863], ["C", 0.4495, 0.6513, 0.3838], ["C", 0.554, 0.3445, 0.387], ["C", 0.6515, 0.0521, 0.3842], ["C", 0.7482, 0.7493, 0.3835], ["C", 0.8544, 0.4527, 0.3828], ["C", 0.9494, 0.1499, 0.3818], ["C", 0.0451, 0.8474, 0.3829], ["C", 0.1513, 0.5508, 0.3834], ["Si", 0.0981, 0.2, 0.3471], ["Si", 0.1974, 0.8999, 0.349], ["Si", 0.3006, 0.6003, 0.3488], ["Si", 0.4016, 0.2968, 0.35], ["Si", 0.4976, 0.0037, 0.3503], ["Si", 0.5989, 0.7, 0.3488], ["Si", 0.7015, 0.3993, 0.3494], ["Si", 0.7989, 0.1003, 0.3481], ["Si", 0.8974, 0.7983, 0.3483], ["Si", 0.0023, 0.5016, 0.3482], ["C", 0.15, 0.05, 0.314], ["C", 0.45, 0.15, 0.314], ["C", 0.35, 0.45, 0.314], ["C", 0.65, 0.55, 0.314], ["C", 0.55, 0.85, 0.314], ["C", 0.85, 0.95, 0.314], ["C", 0.75, 0.25, 0.314], ["C", 0.05, 0.35, 0.314], ["C", 0.95, 0.65, 0.314], ["C", 0.25, 0.75, 0.314], ["Si", 0.0, 0.0, 0.2791], ["Si", 0.3, 0.1, 0.2791], ["Si", 0.2, 0.4, 0.2791], ["Si", 0.5, 0.5, 0.2791], ["Si", 0.4, 0.8, 0.2791], ["Si", 0.7, 0.9, 0.2791], ["Si", 0.6, 0.2, 0.2791], ["Si", 0.9, 0.3, 0.2791], ["Si", 0.8, 0.6, 0.2791], ["Si", 0.1, 0.7, 0.2791], ["C", 0.25, 0.25, 0.2442], ["C", 0.35, 0.95, 0.2442], ["C", 0.45, 0.65, 0.2442], ["C", 0.55, 0.35, 0.2442], ["C", 0.65, 0.05, 0.2442], ["C", 0.75, 0.75, 0.2442], ["C", 0.85, 0.45, 0.2442], ["C", 0.95, 0.15, 0.2442], ["C", 0.05, 0.85, 0.2442], ["C", 0.15, 0.55, 0.2442], ["Si", 0.1, 0.2, 0.2093], ["Si", 0.2, 0.9, 0.2093], ["Si", 0.3, 0.6, 0.2093], ["Si", 0.4, 0.3, 0.2093], ["Si", 0.5, 1.0, 0.2093], ["Si", 0.6, 0.7, 0.2093], ["Si", 0.7, 0.4, 0.2093], ["Si", 0.8, 0.1, 0.2093], ["Si", 0.9, 0.8, 0.2093], ["Si", 1.0, 0.5, 0.2093], ["C", 0.15, 0.05, 0.1744], ["C", 0.45, 0.15, 0.1744], ["C", 0.35, 0.45, 0.1744], ["C", 0.65, 0.55, 0.1744], ["C", 0.55, 0.85, 0.1744], ["C", 0.85, 0.95, 0.1744], ["C", 0.75, 0.25, 0.1744], ["C", 0.05, 0.35, 0.1744], ["C", 0.95, 0.65, 0.1744], ["C", 0.25, 0.75, 0.1744], ["Si", 0.0, 0.0, 0.1395], ["Si", 0.3, 0.1, 0.1395], ["Si", 0.2, 0.4, 0.1395], ["Si", 0.5, 0.5, 0.1395], ["Si", 0.4, 0.8, 0.1395], ["Si", 0.7, 0.9, 0.1395], ["Si", 0.6, 0.2, 0.1395], ["Si", 0.9, 0.3, 0.1395], ["Si", 0.8, 0.6, 0.1395], ["Si", 0.1, 0.7, 0.1395], ["C", 0.25, 0.25, 0.1047], ["C", 0.35, 0.95, 0.1047], ["C", 0.45, 0.65, 0.1047], ["C", 0.55, 0.35, 0.1047], ["C", 0.65, 0.05, 0.1047], ["C", 0.75, 0.75, 0.1047], ["C", 0.85, 0.45, 0.1047], ["C", 0.95, 0.15, 0.1047], ["C", 0.05, 0.85, 0.1047], ["C", 0.15, 0.55, 0.1047], ["Si", 0.0995, 0.2008, 0.068], ["Si", 0.1998, 0.8997, 0.071], ["Si", 0.299, 0.5987, 0.0717], ["Si", 0.3971, 0.2984, 0.0676], ["Si", 0.5024, 0.0016, 0.0677], ["Si", 0.6002, 0.7026, 0.0716], ["Si", 0.7006, 0.4012, 0.0704], ["Si", 0.7984, 0.1027, 0.0677], ["Si", 0.8969, 0.8026, 0.0709], ["Si", 0.0007, 0.4992, 0.0707], ["C", 0.1466, 0.0449, 0.0338], ["C", 0.4493, 0.1503, 0.0278], ["C", 0.3441, 0.4534, 0.0353], ["C", 0.6472, 0.5542, 0.0383], ["C", 0.5538, 0.847, 0.0356], ["C", 0.8413, 0.9473, 0.0336], ["C", 0.7537, 0.258, 0.0328], ["C", 0.0519, 0.3546, 0.0326], ["C", 0.9496, 0.6518, 0.0384], ["C", 0.251, 0.7477, 0.0383], ["Si", 0.9962, 0.976, 0.0012], ["Si", 0.2986, 0.0627, 0.9959], ["Si", 0.196, 0.4244, 0.9974], ["Si", 0.4955, 0.513, 0.0045], ["Si", 0.4042, 0.7869, 0.0048], ["Si", 0.6943, 0.8824, 0.9946], ["Si", 0.6021, 0.2373, 0.9953], ["Si", 0.8985, 0.3302, 0.9958], ["Si", 0.7972, 0.6058, 0.0057], ["Si", 0.1006, 0.699, 0.0058], ["Ge", 0.3314, 0.4535, 0.655], ["O", 0.9495, 0.65, 0.4418], ["O", 0.197, 0.1548, 0.6947], ["O", 0.1198, 0.0404, 0.4421], ["O", 0.8748, 0.0174, 0.8034], ["Ge", 0.9562, 0.0267, 0.5904], ["O", 0.5295, 0.4442, 0.6485], ["O", 0.0571, 0.8333, 0.9776], ["O", 0.7792, 0.1779, 0.697], ["O", 0.0837, 0.1316, 0.8825], ["Zr", 0.0748, 0.9872, 0.7788], ["O", 0.8325, 0.4326, 0.6425], ["O", 0.8817, 0.6177, 0.7182], ["O", 0.1196, 0.7634, 0.8963], ["O", 0.4701, 0.1993, 0.7122], ["O", 0.7841, 0.2066, 0.8677], ["O", 0.7233, 0.3099, 0.5685], ["O", 0.603, 0.9685, 0.8408], ["O", 0.9867, 0.9849, 0.7216], ["O", 0.8695, 0.4465, 0.7886], ["O", 0.2756, 0.9906, 0.6143], ["O", 0.0692, 0.9965, 0.5502], ["Zr", 0.8536, 0.2309, 0.8115], ["O", 0.0009, 0.9809, 0.6437], ["O", 0.955, 0.2032, 0.6118], ["O", 0.2356, 0.3431, 0.9533], ["Zr", 0.2345, 0.2651, 0.75], ["Ge", 0.6086, 0.8512, 0.7098], ["Zr", 0.3714, 0.0991, 0.6571], ["Zr", 0.107, 0.59, 0.5989], ["O", 0.1351, 0.5373, 0.7714], ["Zr", 0.2221, 0.699, 0.8465], ["O", 0.354, 0.7242, 0.7754], ["Zr", 0.0232, 0.9363, 0.906], ["O", 0.782, 0.2623, 0.4425], ["O", 0.0643, 0.2028, 0.7873], ["Ge", 0.9793, 0.4902, 0.7449], ["O", 0.547, 0.8468, 0.4412], ["Ge", 0.4752, 0.6531, 0.5934], ["O", 0.3667, 0.9587, 0.5053], ["Ge", 0.1184, 0.2227, 0.9297], ["O", 0.9652, 0.2844, 0.9504], ["O", 0.6523, 0.5509, 0.4418], ["Ge", 0.8731, 0.3591, 0.5927], ["O", 0.9427, 0.0373, 0.9566], ["Ge", 0.6375, 0.2429, 0.7265], ["O", 0.4895, 0.9128, 0.6722], ["Zr", 0.4386, 0.3777, 0.8475], ["Zr", 0.4301, 0.9225, 0.7993], ["O", 0.7549, 0.8621, 0.6759], ["O", 0.7586, 0.7369, 0.9767], ["O", 0.2944, 0.5109, 0.8613], ["O", 0.1508, 0.4576, 0.6456], ["Ge", 0.7652, 0.8978, 0.8292], ["Zr", 0.6258, 0.9181, 0.6154], ["O", 0.3634, 0.8388, 0.8522], ["Zr", 0.9774, 0.1628, 0.6814], ["O", 0.5881, 0.4962, 0.8235], ["O", 0.6014, 0.6743, 0.7216], ["Ge", 0.4325, 0.1194, 0.4958], ["Zr", 0.9703, 0.8055, 0.6824], ["O", 0.758, 0.7419, 0.8035], ["O", 0.2459, 0.7492, 0.4419], ["O", 0.1536, 0.7415, 0.7075], ["O", 0.3277, 0.1883, 0.4565], ["O", 0.4489, 0.6501, 0.9774], ["O", 0.683, 0.1997, 0.9526], ["O", 0.4749, 0.8268, 0.5763], ["O", 0.1432, 0.5697, 0.9767], ["O", 0.3348, 0.6232, 0.6292], ["O", 0.8401, 0.9469, 0.4418], ["O", 0.4871, 0.508, 0.5628], ["O", 0.0604, 0.3528, 0.4415], ["O", 0.5892, 0.9366, 0.7571], ["O", 0.9754, 0.7109, 0.6278], ["O", 0.3591, 0.9179, 0.9773], ["O", 0.0885, 0.8163, 0.8097], ["O", 0.634, 0.9505, 0.9521], ["O", 0.367, 0.3088, 0.7939], ["Zr", 0.2585, 0.9047, 0.5571], ["O", 0.324, 0.4775, 0.7137], ["O", 0.4282, 0.2197, 0.5406], ["Zr", 0.5265, 0.3135, 0.586], ["O", 0.2076, 0.7114, 0.5581], ["O", 0.348, 0.2896, 0.6282], ["O", 0.0308, 0.3432, 0.7178], ["Ge", 0.2543, 0.6328, 0.7383], ["Zr", 0.6916, 0.5465, 0.6698], ["O", 0.6787, 0.2181, 0.7806], ["O", 0.6287, 0.6888, 0.624], ["O", 0.281, 0.0432, 0.7751], ["Zr", 0.6418, 0.0945, 0.9005], ["O", 0.586, 0.1338, 0.4677], ["O", 0.3523, 0.4566, 0.4412], ["O", 0.7909, 0.967, 0.5825], ["O", 0.8359, 0.4742, 0.9774], ["O", 0.6639, 0.4248, 0.7254], ["Zr", 0.6913, 0.5691, 0.7767], ["O", 0.4844, 0.2119, 0.883], ["O", 0.9863, 0.4619, 0.5652], ["O", 0.8377, 0.9069, 0.8809], ["O", 0.5351, 0.3812, 0.9765], ["O", 0.2184, 0.088, 0.9505], ["O", 0.5519, 0.1112, 0.618]]}, "structure_after_r2scan": {"lattice_angstrom": [[8.708, 4.354, 0.0], [-4.354, 8.708, 0.0], [0.0, 0.0, 31.204]], "sites_fractional": [["Si", 0.9834, 0.9947, 0.4153], ["Si", 0.2635, 0.0975, 0.4207], ["Si", 0.207, 0.4018, 0.4171], ["Si", 0.504, 0.5002, 0.4178], ["Si", 0.3968, 0.7995, 0.4177], ["Si", 0.6955, 0.8985, 0.4163], ["Si", 0.6386, 0.2011, 0.4216], ["Si", 0.9187, 0.3061, 0.4153], ["Si", 0.802, 0.6003, 0.4171], ["Si", 0.0988, 0.6997, 0.4171], ["C", 0.2478, 0.2483, 0.3836], ["C", 0.3452, 0.9551, 0.3864], ["C", 0.4502, 0.6496, 0.3837], ["C", 0.5554, 0.3438, 0.3869], ["C", 0.6531, 0.0521, 0.3834], ["C", 0.7493, 0.7489, 0.3831], ["C", 0.8551, 0.4528, 0.3827], ["C", 0.9505, 0.1502, 0.3817], ["C", 0.046, 0.8474, 0.3827], ["C", 0.152, 0.5507, 0.3834], ["Si", 0.1004, 0.1998, 0.3479], ["Si", 0.1982, 0.9004, 0.3492], ["Si", 0.301, 0.6001, 0.3488], ["Si", 0.4024, 0.2963, 0.3504], ["Si", 0.4983, 0.0036, 0.3502], ["Si", 0.5994, 0.6998, 0.3488], ["Si", 0.7023, 0.3992, 0.3494], ["Si", 0.8002, 0.1007, 0.3478], ["Si", 0.8983, 0.7984, 0.3482], ["Si", 0.0026, 0.5017, 0.3483], ["C", 0.15, 0.05, 0.314], ["C", 0.45, 0.15, 0.314], ["C", 0.35, 0.45, 0.314], ["C", 0.65, 0.55, 0.314], ["C", 0.55, 0.85, 0.314], ["C", 0.85, 0.95, 0.314], ["C", 0.75, 0.25, 0.314], ["C", 0.05, 0.35, 0.314], ["C", 0.95, 0.65, 0.314], ["C", 0.25, 0.75, 0.314], ["Si", 0.0, 0.0, 0.2791], ["Si", 0.3, 0.1, 0.2791], ["Si", 0.2, 0.4, 0.2791], ["Si", 0.5, 0.5, 0.2791], ["Si", 0.4, 0.8, 0.2791], ["Si", 0.7, 0.9, 0.2791], ["Si", 0.6, 0.2, 0.2791], ["Si", 0.9, 0.3, 0.2791], ["Si", 0.8, 0.6, 0.2791], ["Si", 0.1, 0.7, 0.2791], ["C", 0.25, 0.25, 0.2442], ["C", 0.35, 0.95, 0.2442], ["C", 0.45, 0.65, 0.2442], ["C", 0.55, 0.35, 0.2442], ["C", 0.65, 0.05, 0.2442], ["C", 0.75, 0.75, 0.2442], ["C", 0.85, 0.45, 0.2442], ["C", 0.95, 0.15, 0.2442], ["C", 0.05, 0.85, 0.2442], ["C", 0.15, 0.55, 0.2442], ["Si", 0.1, 0.2, 0.2093], ["Si", 0.2, 0.9, 0.2093], ["Si", 0.3, 0.6, 0.2093], ["Si", 0.4, 0.3, 0.2093], ["Si", 0.5, 1.0, 0.2093], ["Si", 0.6, 0.7, 0.2093], ["Si", 0.7, 0.4, 0.2093], ["Si", 0.8, 0.1, 0.2093], ["Si", 0.9, 0.8, 0.2093], ["Si", 1.0, 0.5, 0.2093], ["C", 0.15, 0.05, 0.1744], ["C", 0.45, 0.15, 0.1744], ["C", 0.35, 0.45, 0.1744], ["C", 0.65, 0.55, 0.1744], ["C", 0.55, 0.85, 0.1744], ["C", 0.85, 0.95, 0.1744], ["C", 0.75, 0.25, 0.1744], ["C", 0.05, 0.35, 0.1744], ["C", 0.95, 0.65, 0.1744], ["C", 0.25, 0.75, 0.1744], ["Si", 0.0, 0.0, 0.1395], ["Si", 0.3, 0.1, 0.1395], ["Si", 0.2, 0.4, 0.1395], ["Si", 0.5, 0.5, 0.1395], ["Si", 0.4, 0.8, 0.1395], ["Si", 0.7, 0.9, 0.1395], ["Si", 0.6, 0.2, 0.1395], ["Si", 0.9, 0.3, 0.1395], ["Si", 0.8, 0.6, 0.1395], ["Si", 0.1, 0.7, 0.1395], ["C", 0.25, 0.25, 0.1047], ["C", 0.35, 0.95, 0.1047], ["C", 0.45, 0.65, 0.1047], ["C", 0.55, 0.35, 0.1047], ["C", 0.65, 0.05, 0.1047], ["C", 0.75, 0.75, 0.1047], ["C", 0.85, 0.45, 0.1047], ["C", 0.95, 0.15, 0.1047], ["C", 0.05, 0.85, 0.1047], ["C", 0.15, 0.55, 0.1047], ["Si", 0.0999, 0.2006, 0.0682], ["Si", 0.2001, 0.8996, 0.0709], ["Si", 0.2991, 0.5991, 0.0717], ["Si", 0.3979, 0.2986, 0.0677], ["Si", 0.502, 0.0009, 0.0678], ["Si", 0.6003, 0.701, 0.0719], ["Si", 0.7008, 0.4002, 0.0703], ["Si", 0.7985, 0.1025, 0.0679], ["Si", 0.8977, 0.8015, 0.0711], ["Si", 0.001, 0.499, 0.0708], ["C", 0.1479, 0.0452, 0.0336], ["C", 0.4497, 0.1504, 0.0276], ["C", 0.3457, 0.4541, 0.0355], ["C", 0.6472, 0.5528, 0.0384], ["C", 0.5534, 0.8453, 0.0362], ["C", 0.8424, 0.9469, 0.0338], ["C", 0.7541, 0.2565, 0.0323], ["C", 0.0523, 0.3538, 0.0327], ["C", 0.9503, 0.6512, 0.0384], ["C", 0.2507, 0.7478, 0.0379], ["Si", 0.9967, 0.9779, 0.002], ["Si", 0.3007, 0.0629, 0.996], ["Si", 0.1971, 0.4253, 0.9987], ["Si", 0.4967, 0.5118, 0.0043], ["Si", 0.4047, 0.7865, 0.0048], ["Si", 0.6969, 0.877, 0.997], ["Si", 0.6026, 0.2353, 0.9948], ["Si", 0.8992, 0.33, 0.9958], ["Si", 0.7976, 0.6033, 0.0064], ["Si", 0.1005, 0.6985, 0.0056], ["Ge", 0.4084, 0.399, 0.6591], ["O", 0.9503, 0.6501, 0.4413], ["O", 0.2757, 0.1055, 0.7004], ["O", 0.1191, 0.0392, 0.4422], ["O", 0.9677, 0.9639, 0.8223], ["Ge", 0.0341, 0.9724, 0.5973], ["O", 0.6094, 0.3859, 0.6522], ["O", 0.0563, 0.834, 0.9773], ["O", 0.8554, 0.1245, 0.698], ["O", 0.0926, 0.1452, 0.8821], ["Zr", 0.1488, 0.9339, 0.7855], ["O", 0.9145, 0.3845, 0.6476], ["O", 0.9617, 0.5669, 0.7244], ["O", 0.1813, 0.7868, 0.9024], ["O", 0.5589, 0.1412, 0.7182], ["O", 0.8193, 0.1682, 0.8727], ["O", 0.7988, 0.2532, 0.575], ["O", 0.6667, 0.93, 0.8431], ["O", 0.0604, 0.9335, 0.7291], ["O", 0.9498, 0.401, 0.7966], ["O", 0.3555, 0.9328, 0.6225], ["O", 0.1481, 0.9415, 0.5577], ["Zr", 0.9392, 0.1886, 0.8247], ["O", 0.0808, 0.928, 0.6504], ["O", 0.0326, 0.15, 0.6176], ["O", 0.2405, 0.3422, 0.9551], ["Zr", 0.303, 0.2154, 0.7564], ["Ge", 0.6902, 0.7975, 0.715], ["Zr", 0.4513, 0.0458, 0.6643], ["Zr", 0.1842, 0.5358, 0.603], ["O", 0.2186, 0.4755, 0.7737], ["Zr", 0.2817, 0.6755, 0.8607], ["O", 0.4475, 0.6763, 0.773], ["Zr", 0.0517, 0.9363, 0.9105], ["O", 0.7829, 0.2632, 0.442], ["O", 0.1412, 0.1487, 0.7937], ["Ge", 0.0555, 0.4382, 0.7511], ["O", 0.5488, 0.8471, 0.4396], ["Ge", 0.5566, 0.5977, 0.5972], ["O", 0.4142, 0.9298, 0.5107], ["Ge", 0.1217, 0.2268, 0.9317], ["O", 0.9676, 0.2934, 0.9493], ["O", 0.6533, 0.5511, 0.4413], ["Ge", 0.9494, 0.3051, 0.5983], ["O", 0.9543, 0.0464, 0.957], ["Ge", 0.7256, 0.1865, 0.7328], ["O", 0.5697, 0.8577, 0.6775], ["Zr", 0.4927, 0.3508, 0.8519], ["Zr", 0.5033, 0.8652, 0.8007], ["O", 0.8349, 0.8091, 0.6806], ["O", 0.7591, 0.7337, 0.9777], ["O", 0.3466, 0.4815, 0.8677], ["O", 0.2274, 0.4029, 0.6497], ["Ge", 0.8279, 0.8519, 0.8379], ["Zr", 0.7023, 0.8627, 0.6206], ["O", 0.4422, 0.7881, 0.8556], ["Zr", 0.0548, 0.1101, 0.687], ["O", 0.6572, 0.452, 0.8283], ["O", 0.6874, 0.6203, 0.7264], ["Ge", 0.4514, 0.0977, 0.4982], ["Zr", 0.0491, 0.7508, 0.688], ["O", 0.8304, 0.6974, 0.8107], ["O", 0.2473, 0.7489, 0.4413], ["O", 0.2318, 0.6874, 0.712], ["O", 0.3289, 0.1642, 0.4637], ["O", 0.4495, 0.6494, 0.9773], ["O", 0.6811, 0.1939, 0.9519], ["O", 0.5543, 0.7713, 0.5795], ["O", 0.1434, 0.569, 0.9765], ["O", 0.414, 0.5655, 0.6317], ["O", 0.8411, 0.9469, 0.441], ["O", 0.5703, 0.4533, 0.5665], ["O", 0.0608, 0.353, 0.4413], ["O", 0.6732, 0.8852, 0.762], ["O", 0.0576, 0.6599, 0.6329], ["O", 0.3609, 0.9181, 0.9774], ["O", 0.1774, 0.7512, 0.8105], ["O", 0.6386, 0.9423, 0.954], ["O", 0.4369, 0.2814, 0.7969], ["Zr", 0.3375, 0.8521, 0.5642], ["O", 0.4063, 0.4278, 0.7166], ["O", 0.4779, 0.1834, 0.5455], ["Zr", 0.599, 0.2562, 0.5897], ["O", 0.2838, 0.659, 0.5626], ["O", 0.4256, 0.2338, 0.6337], ["O", 0.1009, 0.2882, 0.7242], ["Ge", 0.3348, 0.5792, 0.7423], ["Zr", 0.7664, 0.4881, 0.6755], ["O", 0.7875, 0.1565, 0.7843], ["O", 0.705, 0.634, 0.6296], ["O", 0.3542, 0.9922, 0.7799], ["Zr", 0.6671, 0.0671, 0.9026], ["O", 0.5917, 0.1289, 0.4659], ["O", 0.3541, 0.4525, 0.4412], ["O", 0.8695, 0.9122, 0.5892], ["O", 0.8347, 0.4731, 0.9776], ["O", 0.7465, 0.3701, 0.7321], ["Zr", 0.7691, 0.5215, 0.7834], ["O", 0.509, 0.1717, 0.8809], ["O", 0.0621, 0.4067, 0.5701], ["O", 0.8786, 0.8505, 0.8919], ["O", 0.5368, 0.3804, 0.976], ["O", 0.2229, 0.0876, 0.9493], ["O", 0.6235, 0.0537, 0.6208]]}, "definitions": "The barrier for holes is the channel's valence edge less the insulator's, and that for electrons is the insulator's conduction edge less the channel's. By our own rule, the glass's valence edge passes over one filled level for every 20 anions, which in oxides usually puts it 0.2 to 0.7 eV under the highest, and with nitrogen can put it further. Its conduction edge passes over up to as many empty levels that are spread over fewer than ten atoms.", "run_times": ["r²SCAN and HSE06 on the channel's crystal in our DFT code (8 atoms): 9 s on 16 vCPUs (AMD EPYC).", "melt, quench and vibrations of the glass with PET-MAD, 6 runs (105 atoms): 1,960 to 2,184 s each on 4 vCPUs (AMD EPYC).", "r²SCAN relaxation of the glass in our DFT code, 6 runs (105 atoms): 187 to 581 s each on 16 vCPUs (AMD EPYC, Intel Xeon).", "levels of the glass in our DFT code, once with HSE06 and twice with dielectric-dependent PBE0, 6 runs (105 atoms): 316 to 490 s each on 16 vCPUs (AMD EPYC).", "melt and quench of the insulator on the channel with PET-MAD, 10 runs (234 atoms): 622 to 1,656 s each on 16 vCPUs (AMD EPYC, Intel Xeon).", "r²SCAN relaxation of the stack in our DFT code, 10 runs (234 atoms): 103 to 192 s each on 16 vCPUs (AMD EPYC)."]}